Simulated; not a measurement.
{"material": "ZrO2 with N on 3.12% of the anion sites and compensating vacancies on 1.56% of the O sites, as a (001) film at -2% biaxial strain", "series": ["Fluorite oxides with 2 N on anion sites and 1 anion vacancy, in a cell of 32 formula units, as a (001) film at -2% strain: the host changes", "ZrO2 with 2 N on anion sites and 1 anion vacancy, in a cell of 32 formula units, as a (001) film: the strain changes"], "method": "Plane-wave PAW DFT in our DFT code, with static nuclei, in a neutral periodic cell of 32 formula units, Zr32O61N2. Structures were searched with the learned potential PET-MAD, which also proposed the steps, and relaxed on r²SCAN+rVV10's forces at the k-point (¼, ¼, ¼). Values in r²SCAN, PBEsol and LDA are each relaxed again in that functional, on its own lattice, and HSE06's are single points on the r²SCAN+rVV10 structures. Energies, gaps and charges are taken on four k-points that include Γ, after a search for lower electronic states, which also tries spin in the main method, and in the others if the gap is narrow. A gap is between the last filled and the first empty level there, a defect's included. The smooth cutoff is centred at 570 eV, or 510 eV in HSE06. The film is a bulk cell with no surfaces, whose plane is held at this strain from the same composition's stress-free polar phase (positive is tensile). It can stretch and shear out of that plane. The polar phase's long axis is a, its polar and spacer layers alternate along b, and its polar axis is c. Space groups are those of the pure oxides. Each phase was tested for a plateau by relaxing its atoms further, towards 0.001 eV/Å, and then its cell if they moved, and any fall of over 0.5 meV per formula unit was kept. Coordinations are Hoppe's effective ones, with their weighted bond lengths. PET-MAD tried each compensating vacancy or guest anion on each site in turn, separately in each stress-free phase. The search for the tetragonal phase leans against forms in which Hf and Zr lose their eighth bond, and of two searches for a sevenfold phase, one that keeps it whole is preferred to one that half collapses. Each rival phase is clamped to the same plane, in the lowest of the orientations that fit it best. The polar phase has the film's named orientation, and is listed again in its own lowest one, which is the fair match for its rivals. Lattices are in the first one's axes. The orientations that are tried follow the pure phase's shape and symmetry, so with dopants or vacancies an untried one can lie lower. The other methods keep the main one's orientations, which needn't be their lowest, as the functionals differ in how far they favour a denser one. A phase that wasn't found may last in an orientation that fits less well. Two cells' levels are lined up by the mean electrostatic potential at their O atoms. There is no vibrational, surface or interface energy.", "known_errors": ["The checks against measurements give mean differences, for r²SCAN+rVV10 unless another method is named. Our marks were set beforehand. A value's is in brackets, and changes between compositions or stresses have to be within 50% of their size, with 80% going the right way.", "The polar phase's lattice constants, against measured ones of HfO2 with Ce, Y or Zr and of ZrO2: 0.6% off on 16 values (mark 1%). This met our marks.", "The HSE06 gap, against a film of Hf0.5Zr0.5O2: 6% too high on 1 value (mark 10%). This met our marks.", "The tetragonal phase's energy over the monoclinic's at 0 K, against the heats of that change in hot HfO2 and ZrO2: 28% too high on 2 values (mark 30%); the change is 98% off. This missed our marks.", "Whether the dopants with which one lab found a high remanent polarisation (Y, La, Sr, Ba, Nd, Sm and Er) favour polar over monoclinic HfO2, at 6.25%, more than those with a low one (Al, Ga, In, Mg, Co and Ni): 42 of 42 pairs go the right way. This met our marks. The order within either group wasn't tested.", "Which way HfO2's phases move with more Y, Sr, Ba, Mg or Ce, against experiment: 5 of 6 go the right way. This met our marks. The wrong one is Mg's.", "Other dopants weren't checked, nor the effects of vacancies or strain.", "VASP's r²SCAN+rVV10 differs by 6% on 23 energies (of 36 meV per formula unit on average).", "In undoped crystals, on 33 energies (of 47 meV per formula unit on average), the differences from the RPA are 6% for r²SCAN+rVV10, 33% for r²SCAN, 13% for PBEsol, 35% for LDA and 50% for HSE06.", "A doped cell's stress-free phases are searched twice, the second time harder. So a lower form may remain.", "Another quasi-random arrangement of the dopants changed 84 energies between phases by 24% on average, and 28 meV per formula unit at most."], "energy_over_the_polar_phase_meV_per_formula_unit": {"monoclinic (P2₁/c)": {"r²SCAN+rVV10": -28.7, "r²SCAN": -43.6, "PBEsol": -43.2, "LDA": -29.5, "HSE06": -53.0, "methods_agree_on_the_sign": "yes"}, "antipolar orthorhombic (Pbca)": {"r²SCAN+rVV10": -42.6, "r²SCAN": -38.0, "PBEsol": -38.9, "LDA": -42.2, "HSE06": -32.9, "methods_agree_on_the_sign": "yes"}, "tetragonal (P4₂/nmc)": {"r²SCAN+rVV10": -0.3, "r²SCAN": 6.6, "PBEsol": 1.0, "LDA": -19.5, "HSE06": 9.3, "methods_agree_on_the_sign": "no"}, "best-oriented polar": {"r²SCAN+rVV10": -26.3, "r²SCAN": -25.0, "PBEsol": -25.1, "LDA": -26.9, "HSE06": -22.6, "methods_agree_on_the_sign": "yes"}}, "lowest_of_these": {"r²SCAN+rVV10": "antipolar", "r²SCAN": "monoclinic", "PBEsol": "monoclinic", "LDA": "antipolar", "HSE06": "monoclinic"}, "changes": {"from": "ZrO2 with N on 3.12% of the anion sites and compensating vacancies on 1.56% of the O sites, as a (001) film at 0% biaxial strain", "the monoclinic (P2₁/c) phase's energy over that of the polar phase in the film's named orientation, in meV per formula unit": {"r²SCAN+rVV10": 6.4, "r²SCAN": 5.1, "PBEsol": 7.7, "LDA": 9.6, "HSE06": 6.8, "methods_agree_on_the_sign": "yes"}, "the antipolar orthorhombic (Pbca) phase's energy over that of the polar phase in the film's named orientation, in meV per formula unit": {"r²SCAN+rVV10": -33.3, "r²SCAN": -31.9, "PBEsol": -31.6, "LDA": -33.4, "HSE06": -29.4, "methods_agree_on_the_sign": "yes"}, "the tetragonal (P4₂/nmc) phase's energy over that of the polar phase in the film's named orientation, in meV per formula unit": {"r²SCAN+rVV10": -19.0, "r²SCAN": -16.1, "PBEsol": -20.4, "LDA": -28.6, "HSE06": -16.3, "methods_agree_on_the_sign": "yes"}, "the best-oriented polar phase's energy over that of the polar phase in the film's named orientation, in meV per formula unit": {"r²SCAN+rVV10": -26.3, "r²SCAN": -25.0, "PBEsol": -25.1, "LDA": -26.9, "HSE06": -22.6, "methods_agree_on_the_sign": "yes"}, "the polar phase's gap, in eV": {"r²SCAN+rVV10": 0.06, "r²SCAN": 0.07, "PBEsol": 0.02, "LDA": 0.04, "HSE06": 0.09, "methods_agree_on_the_sign": "too close to tell"}, "the polar phase's last filled and first empty levels, in eV": {"HSE06": [-0.04, 0.04]}}, "phases": {"polar orthorhombic (Pca2₁)": {"search": "PET-MAD relaxed 17 starts, of which 17 kept this phase, and r²SCAN+rVV10 refined 1.", "r²SCAN+rVV10": {"a_b_c_A": [5.161, 4.963, 5.172], "angles_deg": [90.0, 90.3, 90.0], "volume_per_cation_site_A3": 33.12, "by_element": {"Zr": {"coordination": 6.7, "bond_A": 2.131, "bader_charge_e": 2.67}, "O": {"coordination": 3.4, "bond_A": 2.129, "bader_charge_e": -1.34}, "N": {"coordination": 3.9, "bond_A": 2.124, "bader_charge_e": -1.69}}, "mean_anion_shifts_from_fluorite_A": {"tetragonal_along_a": 0.329, "polar_along_c": 0.288, "antipolar_along_c": 0.281}, "mean_stress_in_the_plane_GPa": -9.7, "rms_shift_from_the_pure_phase_A": 0.08}, "r²SCAN": {"a_b_c_A": [5.176, 4.973, 5.183], "angles_deg": [89.9, 90.3, 90.0]}, "PBEsol": {"a_b_c_A": [5.146, 4.953, 5.16], "angles_deg": [89.9, 90.3, 90.0]}, "LDA": {"a_b_c_A": [5.104, 4.92, 5.124], "angles_deg": [90.0, 90.3, 90.0]}, "gap_eV": {"r²SCAN+rVV10": 3.74, "r²SCAN": 3.79, "PBEsol": 3.32, "LDA": 3.31, "HSE06": 4.73}, "lowest_sites_found": [{"what": "N", "bonded_sites": ["Zr", "Zr", "Zr", "Zr"], "nearest_vacancy_A": 4.2}, {"what": "N", "bonded_sites": ["Zr", "Zr", "Zr", "Zr"], "nearest_vacancy_A": 2.5}, {"what": "anion vacancy", "bonded_sites": ["Zr", "Zr", "Zr"]}]}, "monoclinic (P2₁/c)": {"search": "PET-MAD relaxed 20 starts, of which 20 kept this phase, and r²SCAN+rVV10 refined 2.", "r²SCAN+rVV10": {"a_b_c_A": [5.161, 4.963, 5.384], "angles_deg": [98.0, 89.9, 90.0], "volume_per_cation_site_A3": 34.14, "by_element": {"Zr": {"coordination": 6.6, "bond_A": 2.122, "bader_charge_e": 2.66}, "N": {"coordination": 3.8, "bond_A": 2.128, "bader_charge_e": -1.71}, "O": {"coordination": 3.4, "bond_A": 2.122, "bader_charge_e": -1.34}}, "mean_stress_in_the_plane_GPa": -9.8}, "r²SCAN": {"a_b_c_A": [5.176, 4.973, 5.409], "angles_deg": [98.1, 89.9, 90.0]}, "PBEsol": {"a_b_c_A": [5.146, 4.953, 5.383], "angles_deg": [98.3, 89.9, 90.0]}, "LDA": {"a_b_c_A": [5.104, 4.92, 5.34], "angles_deg": [98.3, 89.9, 90.0]}, "gap_eV": {"r²SCAN+rVV10": 3.76, "r²SCAN": 3.81, "PBEsol": 3.35, "LDA": 3.32, "HSE06": 4.73}, "last_filled_and_first_empty_levels'_shifts_from_the_polar_phase_eV": {"HSE06": [0.06, 0.07]}, "lowest_sites_found": [{"what": "N", "bonded_sites": ["Zr", "Zr", "Zr", "Zr"], "nearest_vacancy_A": 3.9}, {"what": "N", "bonded_sites": ["Zr", "Zr", "Zr", "Zr"], "nearest_vacancy_A": 2.5}, {"what": "anion vacancy", "bonded_sites": ["Zr", "Zr", "Zr"]}]}, "antipolar orthorhombic (Pbca)": {"search": "PET-MAD relaxed 18 starts, of which 18 kept this phase, and r²SCAN+rVV10 refined 1.", "r²SCAN+rVV10": {"a_b_c_A": [5.161, 4.963, 5.272], "angles_deg": [90.2, 89.8, 90.0], "volume_per_cation_site_A3": 33.76, "by_element": {"Zr": {"coordination": 6.7, "bond_A": 2.148, "bader_charge_e": 2.67}, "O": {"coordination": 3.4, "bond_A": 2.146, "bader_charge_e": -1.35}, "N": {"coordination": 3.8, "bond_A": 2.133, "bader_charge_e": -1.68}}, "mean_stress_in_the_plane_GPa": -0.5}, "r²SCAN": {"a_b_c_A": [5.176, 4.973, 5.281], "angles_deg": [90.3, 89.8, 90.0]}, "PBEsol": {"a_b_c_A": [5.146, 4.953, 5.259], "angles_deg": [90.3, 89.8, 90.0]}, "LDA": {"a_b_c_A": [5.104, 4.92, 5.221], "angles_deg": [90.2, 89.8, 90.0]}, "gap_eV": {"r²SCAN+rVV10": 3.59, "r²SCAN": 3.65, "PBEsol": 3.2, "LDA": 3.16, "HSE06": 4.56}, "last_filled_and_first_empty_levels'_shifts_from_the_polar_phase_eV": {"HSE06": [0.09, -0.08]}, "lowest_sites_found": [{"what": "N", "bonded_sites": ["Zr", "Zr", "Zr", "Zr"], "nearest_vacancy_A": 2.5}, {"what": "anion vacancy", "bonded_sites": ["Zr", "Zr", "Zr"]}, {"what": "N", "bonded_sites": ["Zr", "Zr", "Zr", "Zr"], "nearest_vacancy_A": 4.1}]}, "tetragonal (P4₂/nmc)": {"search": "PET-MAD relaxed 18 starts, of which 18 kept this phase, and r²SCAN+rVV10 refined 2.", "r²SCAN+rVV10": {"a_b_c_A": [5.161, 4.963, 5.201], "angles_deg": [90.3, 90.2, 90.0], "volume_per_cation_site_A3": 33.3, "by_element": {"Zr": {"coordination": 6.7, "bond_A": 2.153, "bader_charge_e": 2.68}, "O": {"coordination": 3.4, "bond_A": 2.152, "bader_charge_e": -1.35}, "N": {"coordination": 3.8, "bond_A": 2.163, "bader_charge_e": -1.74}}, "mean_stress_in_the_plane_GPa": -2.9, "rms_shift_from_the_pure_phase_A": 0.1, "share_of_Hf_and_Zr_with_eight_bonds_of_those_that_vacancies_allow": 1}, "r²SCAN": {"a_b_c_A": [5.176, 4.973, 5.227], "angles_deg": [90.5, 90.3, 90.0]}, "PBEsol": {"a_b_c_A": [5.146, 4.953, 5.178], "angles_deg": [90.4, 90.2, 90.0]}, "LDA": {"a_b_c_A": [5.104, 4.92, 5.114], "angles_deg": [90.2, 90.1, 90.0]}, "gap_eV": {"r²SCAN+rVV10": 3.89, "r²SCAN": 3.94, "PBEsol": 3.38, "LDA": 3.28, "HSE06": 4.89}, "last_filled_and_first_empty_levels'_shifts_from_the_polar_phase_eV": {"HSE06": [0.33, 0.49]}, "lowest_sites_found": [{"what": "N", "bonded_sites": ["Zr", "Zr", "Zr", "Zr"], "nearest_vacancy_A": 2.6}, {"what": "anion vacancy", "bonded_sites": ["Zr", "Zr", "Zr", "Zr"]}, {"what": "N", "bonded_sites": ["Zr", "Zr", "Zr", "Zr"], "nearest_vacancy_A": 2.5}]}, "best-oriented polar": {"search": "PET-MAD relaxed 18 starts, of which 18 kept this phase, and r²SCAN+rVV10 refined 1.", "r²SCAN+rVV10": {"a_b_c_A": [5.161, 4.963, 5.292], "angles_deg": [89.7, 90.3, 90.0], "volume_per_cation_site_A3": 33.88, "by_element": {"Zr": {"coordination": 6.6, "bond_A": 2.144, "bader_charge_e": 2.67}, "O": {"coordination": 3.4, "bond_A": 2.142, "bader_charge_e": -1.35}, "N": {"coordination": 3.8, "bond_A": 2.137, "bader_charge_e": -1.69}}, "mean_stress_in_the_plane_GPa": -1.5}, "r²SCAN": {"a_b_c_A": [5.176, 4.973, 5.305], "angles_deg": [89.7, 90.3, 90.0]}, "PBEsol": {"a_b_c_A": [5.146, 4.953, 5.277], "angles_deg": [89.7, 90.3, 90.0]}, "LDA": {"a_b_c_A": [5.104, 4.92, 5.235], "angles_deg": [89.7, 90.3, 90.0]}, "gap_eV": {"r²SCAN+rVV10": 3.73, "r²SCAN": 3.78, "PBEsol": 3.33, "LDA": 3.3, "HSE06": 4.7}, "last_filled_and_first_empty_levels'_shifts_from_the_polar_phase_eV": {"HSE06": [-0.02, -0.05]}}, "non-polar orthorhombic (Pbcn)": {"not_found": "It wasn't found without stress, so it wasn't tried as a film."}}, "r²SCAN+rVV10_structure_of_the_polar_phase": {"cell_A": [[10.322, 0.0, 0.0], [0.0, 9.926, 0.0], [-0.051, 0.009, 10.343]], "fractional_positions": {"Zr": "0.0151 0.0085 0.9993; 0.0252 0.0271 0.5127; 0.9842 0.2422 0.2494; 0.9863 0.2421 0.7505; 0.0178 0.5069 0.9956; 0.0120 0.5171 0.4963; 0.9888 0.7318 0.2359; 0.9834 0.7387 0.7494; 0.2318 0.0089 0.2485; 0.2333 0.0117 0.7493; 0.2662 0.2393 0.9999; 0.2652 0.2408 0.4991; 0.2357 0.5071 0.2506; 0.2325 0.5090 0.7472; 0.2670 0.7407 0.9977; 0.2651 0.7413 0.4975; 0.5163 0.0096 0.9996; 0.5178 0.0106 0.4989; 0.4853 0.2402 0.2487; 0.4840 0.2397 0.7506; 0.5171 0.5078 0.0032; 0.5112 0.5051 0.5018; 0.4837 0.7404 0.2493; 0.4813 0.7401 0.7509; 0.7368 0.0087 0.2481; 0.7350 0.0098 0.7493; 0.7664 0.2405 0.0014; 0.7670 0.2408 0.5000; 0.7394 0.5147 0.2586; 0.7335 0.5049 0.7529; 0.7648 0.7399 0.9995; 0.7507 0.7342 0.5084", "O": "0.1317 0.1457 0.1251; 0.1230 0.1494 0.3721; 0.1184 0.1455 0.8781; 0.0659 0.4118 0.1809; 0.1840 0.4144 0.4338; 0.0609 0.4183 0.6868; 0.1860 0.4103 0.9303; 0.1342 0.6421 0.1201; 0.1216 0.6469 0.3692; 0.1285 0.6491 0.6208; 0.1196 0.6466 0.8728; 0.0648 0.9111 0.1789; 0.1606 0.9009 0.4245; 0.0676 0.9074 0.6791; 0.1835 0.9105 0.9317; 0.3816 0.1017 0.1250; 0.3687 0.0999 0.3754; 0.3857 0.1031 0.6249; 0.3689 0.1036 0.8755; 0.3158 0.3363 0.1827; 0.4378 0.3356 0.4301; 0.3169 0.3401 0.6821; 0.4366 0.3366 0.9355; 0.3828 0.6034 0.1257; 0.3673 0.6037 0.3760; 0.3786 0.6043 0.6247; 0.3685 0.6023 0.8753; 0.3148 0.8375 0.1814; 0.4314 0.8416 0.4298; 0.3167 0.8404 0.6782; 0.4343 0.8391 0.9301; 0.6317 0.1457 0.1248; 0.6216 0.1461 0.3751; 0.6322 0.1453 0.6252; 0.6193 0.1454 0.8751; 0.5668 0.4127 0.1864; 0.6880 0.4163 0.4393; 0.5640 0.4093 0.6838; 0.6855 0.4112 0.9342; 0.6346 0.6470 0.1298; 0.6102 0.6433 0.3795; 0.6262 0.6407 0.6310; 0.6175 0.6457 0.8782; 0.5675 0.9104 0.1805; 0.6943 0.9095 0.4276; 0.5710 0.9053 0.6753; 0.6836 0.9096 0.9279; 0.8823 0.1060 0.1259; 0.8743 0.0982 0.3775; 0.8785 0.1057 0.6280; 0.8682 0.1032 0.8762; 0.8138 0.3397 0.1865; 0.9332 0.3419 0.4295; 0.8139 0.3366 0.6831; 0.9351 0.3364 0.9356; 0.8826 0.6000 0.1217; 0.8766 0.6018 0.6298; 0.8681 0.6034 0.8759; 0.8213 0.8421 0.1766; 0.8236 0.8450 0.6681; 0.9331 0.8380 0.9277", "N": "0.1314 0.1498 0.6251; 0.8728 0.6389 0.3798"}}, "run_times": ["one phase's search with PET-MAD, and its r²SCAN+rVV10 relaxations in our DFT code, 2 runs (95 atoms): 1,116 to 1,237 s each on 4 vCPUs (AMD EPYC).", "one phase's search with PET-MAD, and its r²SCAN+rVV10 relaxations in our DFT code, 8 runs (95 atoms): 667 to 4,152 s each on 8 vCPUs (AMD EPYC).", "tighter r²SCAN+rVV10 relaxations of the phases in our DFT code, 6 runs (95 atoms): 41 to 92 s each on 8 vCPUs (AMD EPYC 9755, Intel Xeon).", "one phase's r²SCAN+rVV10 relaxations in our DFT code as a clamped film, with starts and steps from PET-MAD, 5 runs (95 atoms): 126 to 457 s each on 8 vCPUs (AMD EPYC, Intel Xeon).", "r²SCAN+rVV10 single points in our DFT code, with a search for lower electronic states and Bader charges (95 atoms): 1,497 s on 8 vCPUs (AMD EPYC 9755).", "the phases, bands and saddle relaxed again in r²SCAN, in our DFT code, with steps from PET-MAD (95 atoms): 1,799 s on 8 vCPUs (AMD EPYC 9755).", "tighter r²SCAN relaxations of the phases in our DFT code (95 atoms): 213 s on 8 vCPUs (AMD EPYC 9755).", "r²SCAN single points in our DFT code, with a search for lower electronic states (95 atoms): 958 s on 8 vCPUs (AMD EPYC 9755).", "the phases, bands and saddle relaxed again in PBEsol, in our DFT code, with steps from PET-MAD (95 atoms): 1,203 s on 8 vCPUs (AMD EPYC 9755).", "tighter PBEsol relaxations of the phases in our DFT code (95 atoms): 163 s on 8 vCPUs (AMD EPYC 9755).", "PBEsol single points in our DFT code, with a search for lower electronic states (95 atoms): 239 s on 8 vCPUs (AMD EPYC 9755).", "the phases, bands and saddle relaxed again in LDA, in our DFT code, with steps from PET-MAD (95 atoms): 2,865 s on 8 vCPUs (AMD EPYC 9755).", "tighter LDA relaxations of the phases in our DFT code (95 atoms): 136 s on 8 vCPUs (AMD EPYC 9755).", "LDA single points in our DFT code, with a search for lower electronic states (95 atoms): 155 s on 8 vCPUs (AMD EPYC 9755).", "HSE06 single points in our DFT code, with a search for lower electronic states (95 atoms): 60 s on one H100."]}